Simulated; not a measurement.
{"formula": "BiCuSe3", "space_group": "C2/m", "property": "band gap", "method": {"name": "HSE06, without phonons or spin–orbit coupling, but for the values that name the coupling", "program": "dft", "known_error": "In our tests HSE06 closed several narrow gaps, of up to 0.3 eV, and an optical one of 0.75 eV. A zero can also be false where the real crystal has a lower symmetry."}, "notes": ["The calculation keeps the crystal's symmetry, so it could miss a gap that needs orbitals or charges to order, or atoms to pair."], "structure": {"cell": {"a": 15.042, "b": 4.71, "c": 7.831, "beta": 106.26}, "sites": [["Bi", "4i", 0.1417, 0, 0.3237], ["Cu", "4i", 0.3419, 0, 0.1136], ["Se", "4i", 0.1776, 0, 0.9791], ["Se", "4i", 0.3373, 0, 0.4369], ["Se", "4i", 0.4958, 0, 0.847]], "relaxed_in": "r²SCAN+rVV10", "starting_structure": "a calculated one from the Alexandria database"}, "values": {"band_gap_eV": 0.0, "band_gap_with_spin_orbit_eV": 0.0}, "ground_state": {"method": "r²SCAN+rVV10", "program": "dft", "energy_above_hull_meV_per_atom": 137, "band_gap_eV": 0.0, "band_gap_with_spin_orbit_eV": 0.0, "magnetic_order": "none"}, "notes_on_the_results": {"notes": ["When HSE06 is made self-consistent with spin–orbit coupling, there is still no gap."]}, "run_times": {"this_property": ["HSE06 single point with band energies (10 atoms, 72 k-points, bands at 8 k-points): 43 s on 16 vCPUs (AMD EPYC).", "HSE06 single point (10 atoms, 72 k-points): 31 s on 16 vCPUs (AMD EPYC).", "r²SCAN+SOC single point with band energies (10 atoms, 120 k-points, with a search for the band edges over many further k-points): 51 s on 16 vCPUs (AMD EPYC).", "HSE06+SOC single point with band energies (10 atoms, 72 k-points, bands at 3 k-points): 4.1 min on 32 vCPUs (AMD EPYC).", "r²SCAN single point (10 atoms, 36 k-points): 9 s on 4 vCPUs (AMD EPYC).", "r²SCAN single point (10 atoms, 392 k-points): 16 s on 16 vCPUs (AMD EPYC).", "r²SCAN single point with band energies (10 atoms, 200 k-points, bands at 282 k-points): 15 s on 16 vCPUs (AMD EPYC).", "Together these used 2.9 vCPU-hours."]}}